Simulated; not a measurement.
{"formula": "BaPdSi", "space_group": "P2_13", "property": "shifts of the vibrations at Γ with pressure", "method": {"name": "harmonic modes at Γ, from force constants by perturbation theory in r²SCAN, in cells with 2% less and more volume, with the shape and atoms relaxed", "program": "The DFT code, with our own scripts for the modes and their slopes", "known_error": "In our only test on a metal, Sb, the slope was nearly twice the measured one, while in 14 insulators without moments, half of 62 measured slopes, all under 10 cm⁻¹ per GPa, were met within 0.4."}, "notes": ["A Grüneisen parameter is −d ln ν/d ln V, and a slope is that times the frequency over the bulk modulus, both at zero pressure and 0 K.", "In our tests, two codes' Grüneisen parameters differed by up to 0.15 for lines above 170 cm⁻¹, and mostly by up to 0.4 for those from 90 to 150, and none under 90 was compared. For a line near 90 cm⁻¹ that pressure softens fast, they were −5.9 and −4.4.", "In our tests on 20 non-magnetic metals in r²SCAN, 1.5 times the k-points along each axis changed the highest line's Grüneisen parameter by 3% or less in 18, and by 10 and 14% in the other two.", "The k-points can move a metal's low modes far: in our tests a denser mesh raised one by half in one metal, and made a large imaginary one real in another."], "caution": "Some of these results are doubtful; see the notes after them.", "values": {"highest_mode_slope_cm-1_per_GPa": 8.2, "highest_mode_gruneisen_parameter": 1.76, "least_gruneisen_parameter_of_modes_from_50_cm-1": 0.76, "modes": [{"frequency_cm-1": 69, "symmetry": "E", "allowed_in": "Raman", "gruneisen_parameter": 0.8, "slope_cm-1_per_GPa": 0.8, "kinetic_energy_and_motion": "Ba 69%, Pd 25%"}, {"frequency_cm-1": 79, "symmetry": "A", "allowed_in": "Raman", "gruneisen_parameter": 1.8, "slope_cm-1_per_GPa": 2.1, "kinetic_energy_and_motion": "Ba 91%"}, {"frequency_cm-1": 85, "symmetry": "T", "allowed_in": "Raman and infrared", "gruneisen_parameter": 1.7, "slope_cm-1_per_GPa": 2.1, "kinetic_energy_and_motion": "Ba 85%"}, {"frequency_cm-1": 92, "symmetry": "T", "allowed_in": "Raman and infrared", "gruneisen_parameter": 1.1, "slope_cm-1_per_GPa": 1.5, "kinetic_energy_and_motion": "Ba 88%"}, {"frequency_cm-1": 92, "symmetry": "E", "allowed_in": "Raman", "gruneisen_parameter": 1.0, "slope_cm-1_per_GPa": 1.4, "kinetic_energy_and_motion": "Pd 59%, Ba 31%"}, {"frequency_cm-1": 97, "symmetry": "T", "allowed_in": "Raman and infrared", "gruneisen_parameter": 1.2, "slope_cm-1_per_GPa": 1.8, "kinetic_energy_and_motion": "Ba 57%, Pd 37%"}, {"frequency_cm-1": 107, "symmetry": "A", "allowed_in": "Raman", "gruneisen_parameter": 0.8, "slope_cm-1_per_GPa": 1.3, "kinetic_energy_and_motion": "Pd 91%"}, {"frequency_cm-1": 123, "symmetry": "T", "allowed_in": "Raman and infrared", "gruneisen_parameter": 0.8, "slope_cm-1_per_GPa": 1.4, "kinetic_energy_and_motion": "Pd 85%"}, {"frequency_cm-1": 142, "symmetry": "T", "allowed_in": "Raman and infrared", "gruneisen_parameter": 1.8, "slope_cm-1_per_GPa": 3.7, "kinetic_energy_and_motion": "Pd 94%"}, {"frequency_cm-1": 192, "symmetry": "A", "allowed_in": "Raman", "gruneisen_parameter": 0.79, "slope_cm-1_per_GPa": 2.2, "kinetic_energy_and_motion": "Si 98%"}, {"frequency_cm-1": 212, "symmetry": "T", "allowed_in": "Raman and infrared", "gruneisen_parameter": 0.76, "slope_cm-1_per_GPa": 2.4, "kinetic_energy_and_motion": "Si 94%"}, {"frequency_cm-1": 308, "symmetry": "E", "allowed_in": "Raman", "gruneisen_parameter": 2.04, "slope_cm-1_per_GPa": 9.3, "kinetic_energy_and_motion": "Si 84%, Pd 16%; stretches Pd–Si"}, {"frequency_cm-1": 313, "symmetry": "T", "allowed_in": "Raman and infrared", "gruneisen_parameter": 1.95, "slope_cm-1_per_GPa": 9.0, "kinetic_energy_and_motion": "Si 85%; stretches Pd–Si"}, {"frequency_cm-1": 317, "symmetry": "T", "allowed_in": "Raman and infrared", "gruneisen_parameter": 1.76, "slope_cm-1_per_GPa": 8.2, "kinetic_energy_and_motion": "Si 96%; stretches Pd–Si"}], "bulk_modulus_GPa": 68}, "structure": {"cell": {"a": 6.702}, "sites": [["Ba", "4a", 0.1132, 0.1132, 0.1132], ["Pd", "4a", 0.845, 0.845, 0.845], ["Si", "4a", 0.4047, 0.4047, 0.4047]], "relaxed_in": "r²SCAN", "starting_structure": "a calculated one from the Materials Project"}, "ground_state": {"method": "r²SCAN", "program": "dft", "energy_above_hull_meV_per_atom": 0, "magnetic_order": "none"}, "notes_on_the_results": {"notes": ["If it's really a metal, free electrons largely hide the infrared lines.", "A separate calculation of its harmonic spectrum, by frozen waves, found no imaginary mode at its own wavevectors.", "The remaining notes are on the crystal's structure and ground state.", "Learned potentials relaxed some other structures of this formula and put them higher, and DFT didn't calculate them, so one may still be lower."]}, "run_times": {"this_property": ["r²SCAN relaxation in a fixed cell, 3 runs (12 atoms, 432 k-points): from 14 s to 17 s (both of those: 3 steps) on 16 vCPUs (AMD EPYC), summing to 46 s.", "r²SCAN DFPT Γ-point phonons with their ground state, 3 runs (12 atoms, 432 k-points): 13 to 15 min each on 16 vCPUs (AMD EPYC), summing to 42 min.", "Together these used 11 vCPU-hours."]}}